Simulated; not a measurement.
{"series": "Responses to fields and strains: Hf0.5Zr0.5O2 with 4 Ce on cation sites, in a cell of 32 formula units, as a (111) film", "what_changes": "the strain", "about": "These values are gathered from the members' own records, and the series may have further members that aren't given here. A pair of members is compared in the methods that have both. The methods disagree on it if two put it in opposite orders, each by more than any stated margin, and it's otherwise too close to tell if one is within that margin. Signs are counted likewise. A percentage is null where the mean size is within the margin. Agreement between methods doesn't show that they're right.", "quantities": [{"quantity": "the polar phase's static permittivity normal to the film", "methods_and_checks": ["DFT, for one domain at 0 K, from structures that the learned potential PET-MAD proposed. Each functional has its own relaxations. Against measurements, the static permittivity of stress-free cells in r²SCAN+rVV10 had errors of −31 to +145% (8 values) in HfO2 and its alloys and −11 to +27% (6 values) in ZrO2 and its alloys."], "members": [{"member": "-2%", "r²SCAN+rVV10": 26.1, "r²SCAN": 27.1, "PBEsol": 27.7, "LDA": 26.1}, {"member": "0%", "r²SCAN+rVV10": 25.6, "r²SCAN": 26.5, "PBEsol": 27.2, "LDA": 25.5}, {"member": "2%", "r²SCAN+rVV10": 26.6, "r²SCAN": 27.7, "PBEsol": 28.1, "LDA": 26.4}], "agreement": {"margin": 0.3, "all methods": {"on_each_member's_sign": {"agree": 3, "disagree": 0}, "on_each_pair's_order": {"agree": 2, "disagree": 0, "too_close_to_tell": 1}}, "r²SCAN against r²SCAN+rVV10": {"on_each_member's_sign": {"agree": 3, "disagree": 0}, "on_each_pair's_order": {"agree": 3, "disagree": 0}, "mean_difference": 1.0, "mean_absolute_difference_as_percent_of_the_mean_size": 3.8, "mean_absolute_difference_in_changes_between_members_as_percent_of_their_mean_size": 20.0}, "PBEsol against r²SCAN+rVV10": {"on_each_member's_sign": {"agree": 3, "disagree": 0}, "on_each_pair's_order": {"agree": 3, "disagree": 0}, "mean_difference": 1.57, "mean_absolute_difference_as_percent_of_the_mean_size": 6.0, "mean_absolute_difference_in_changes_between_members_as_percent_of_their_mean_size": 10.0}, "LDA against r²SCAN+rVV10": {"on_each_member's_sign": {"agree": 3, "disagree": 0}, "on_each_pair's_order": {"agree": 2, "disagree": 0, "too_close_to_tell": 1}, "mean_difference": -0.1, "mean_absolute_difference_as_percent_of_the_mean_size": 0.4, "mean_absolute_difference_in_changes_between_members_as_percent_of_their_mean_size": 20.0}}}, {"quantity": "the polar phase's e33, in C/m²", "methods_and_checks": ["DFT, for one domain at 0 K, from structures that the learned potential PET-MAD proposed. Each functional has its own relaxations. Signs are for an axis along the polarisation, as counted from the fluorite structure. This quantity wasn't checked against measurements in HfO2 or ZrO2."], "members": [{"member": "-2%", "r²SCAN+rVV10": -2.04, "r²SCAN": -1.76, "PBEsol": -1.9, "LDA": -2.2}, {"member": "0%", "r²SCAN+rVV10": -1.57, "r²SCAN": -1.39, "PBEsol": -1.44, "LDA": -1.6}, {"member": "2%", "r²SCAN+rVV10": -1.53, "r²SCAN": -1.54, "PBEsol": -1.4, "LDA": -1.4}], "agreement": {"margin": 0.015, "all methods": {"on_each_member's_sign": {"agree": 3, "disagree": 0}, "on_each_pair's_order": {"agree": 2, "disagree": 1}}, "r²SCAN against r²SCAN+rVV10": {"on_each_member's_sign": {"agree": 3, "disagree": 0}, "on_each_pair's_order": {"agree": 2, "disagree": 1}, "mean_difference": 0.15, "mean_absolute_difference_as_percent_of_the_mean_size": 9.1, "mean_absolute_difference_in_changes_between_members_as_percent_of_their_mean_size": 56.9}, "PBEsol against r²SCAN+rVV10": {"on_each_member's_sign": {"agree": 3, "disagree": 0}, "on_each_pair's_order": {"agree": 3, "disagree": 0}, "mean_difference": 0.133, "mean_absolute_difference_as_percent_of_the_mean_size": 7.8, "mean_absolute_difference_in_changes_between_members_as_percent_of_their_mean_size": 2.0}, "LDA against r²SCAN+rVV10": {"on_each_member's_sign": {"agree": 3, "disagree": 0}, "on_each_pair's_order": {"agree": 3, "disagree": 0}, "mean_difference": -0.02, "mean_absolute_difference_as_percent_of_the_mean_size": 6.2, "mean_absolute_difference_in_changes_between_members_as_percent_of_their_mean_size": 56.9}}}, {"quantity": "the polar phase's d33 with its plane clamped, in pm/V", "methods_and_checks": ["DFT, for one domain at 0 K, from structures that the learned potential PET-MAD proposed. Each functional has its own relaxations. Signs are for an axis along the polarisation, as counted from the fluorite structure. This quantity wasn't checked against measurements in HfO2 or ZrO2."], "members": [{"member": "-2%", "r²SCAN+rVV10": -4.09, "r²SCAN": -4.73, "PBEsol": -3.99, "LDA": -3.35}, {"member": "0%", "r²SCAN+rVV10": -2.51, "r²SCAN": -2.86, "PBEsol": -2.26, "LDA": -1.77}, {"member": "2%", "r²SCAN+rVV10": -1.43, "r²SCAN": -1.86, "PBEsol": -0.99, "LDA": -0.42}], "agreement": {"margin": 0.05, "all methods": {"on_each_member's_sign": {"agree": 3, "disagree": 0}, "on_each_pair's_order": {"agree": 3, "disagree": 0}}, "r²SCAN against r²SCAN+rVV10": {"on_each_member's_sign": {"agree": 3, "disagree": 0}, "on_each_pair's_order": {"agree": 3, "disagree": 0}, "mean_difference": -0.473, "mean_absolute_difference_as_percent_of_the_mean_size": 17.7, "mean_absolute_difference_in_changes_between_members_as_percent_of_their_mean_size": 10.9}, "PBEsol against r²SCAN+rVV10": {"on_each_member's_sign": {"agree": 3, "disagree": 0}, "on_each_pair's_order": {"agree": 3, "disagree": 0}, "mean_difference": 0.263, "mean_absolute_difference_as_percent_of_the_mean_size": 9.8, "mean_absolute_difference_in_changes_between_members_as_percent_of_their_mean_size": 12.8}, "LDA against r²SCAN+rVV10": {"on_each_member's_sign": {"agree": 3, "disagree": 0}, "on_each_pair's_order": {"agree": 3, "disagree": 0}, "mean_difference": 0.83, "mean_absolute_difference_as_percent_of_the_mean_size": 31.0, "mean_absolute_difference_in_changes_between_members_as_percent_of_their_mean_size": 10.2}}}, {"quantity": "the tetragonal phase's static permittivity normal to the film, with its fourfold axis at about 55° to the film's normal", "methods_and_checks": ["DFT, for one domain at 0 K, from structures that the learned potential PET-MAD proposed. Each functional has its own relaxations. Against measurements, the static permittivity of stress-free cells in r²SCAN+rVV10 had errors of −31 to +145% (8 values) in HfO2 and its alloys and −11 to +27% (6 values) in ZrO2 and its alloys."], "members": [{"member": "-2%", "note": "In r²SCAN+rVV10, r²SCAN and PBEsol the tetragonal cell has distorted with the cell's own period, and only 25 to 61% of the Hf and Zr that could have eight bonds keep them. That can halve its permittivity. The other methods are in a less distorted form.", "r²SCAN+rVV10": 52.0, "r²SCAN": 32.1, "PBEsol": 42.5, "LDA": 62.5}, {"member": "0%", "note": "In r²SCAN+rVV10, r²SCAN and PBEsol the tetragonal cell has distorted with the cell's own period, and only 54 to 61% of the Hf and Zr that could have eight bonds keep them. That can halve its permittivity. The other methods are in a less distorted form.", "r²SCAN+rVV10": 37.3, "r²SCAN": 39.6, "PBEsol": 38.7, "LDA": 43.8}, {"member": "2%", "note": "In every method the tetragonal cell has distorted with the cell's own period, and only 25 to 39% of the Hf and Zr that could have eight bonds keep them. That can halve its permittivity.", "r²SCAN+rVV10": 29.8, "r²SCAN": 31.4, "PBEsol": 31.8, "LDA": 28.8}], "agreement": {"margin": 0.4, "all methods": {"on_each_member's_sign": {"agree": 3, "disagree": 0}, "on_each_pair's_order": {"agree": 2, "disagree": 1}}, "r²SCAN against r²SCAN+rVV10": {"on_each_member's_sign": {"agree": 3, "disagree": 0}, "on_each_pair's_order": {"agree": 2, "disagree": 1}, "mean_difference": -5.33, "mean_absolute_difference_as_percent_of_the_mean_size": 20.0, "mean_absolute_difference_in_changes_between_members_as_percent_of_their_mean_size": 100.0}, "PBEsol against r²SCAN+rVV10": {"on_each_member's_sign": {"agree": 3, "disagree": 0}, "on_each_pair's_order": {"agree": 3, "disagree": 0}, "mean_difference": -2.03, "mean_absolute_difference_as_percent_of_the_mean_size": 10.8, "mean_absolute_difference_in_changes_between_members_as_percent_of_their_mean_size": 51.8}, "LDA against r²SCAN+rVV10": {"on_each_member's_sign": {"agree": 3, "disagree": 0}, "on_each_pair's_order": {"agree": 3, "disagree": 0}, "mean_difference": 5.33, "mean_absolute_difference_as_percent_of_the_mean_size": 15.1, "mean_absolute_difference_in_changes_between_members_as_percent_of_their_mean_size": 51.8}}}]}